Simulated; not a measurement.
{"formula": "Sc2HfTiP4", "space_group": "P2/m", "property": "Bader charges", "method": {"name": "r²SCAN, with Bader's analysis of the density", "program": "our DFT code", "known_error": "In our tests on over 100 crystals, our DFT code's and VASP's mean charges of an element differed by 0.01 e in the median, and by about 0.3 e at most, in perchlorates, where our DFT code's match a calculation with all the electrons."}, "notes": ["A Bader charge is not an oxidation state: in a salt it's usually smaller, and in an alloy it also counts how the atoms share the space.", "Our own script averages the atoms' charges, and gives any maximum of the density on a bond between two like atoms of a non-metal or metalloid to those atoms.", "Electrons between the atoms, as in an electride, count as an atom's unless the density has a maximum there.", "The values leave out spin–orbit coupling."], "structure": {"cell": {"a": 6.357, "b": 3.674, "c": 6.407, "beta": 109.36}, "sites": [["Sc", "1a", 0, 0, 0], ["Sc", "1e", 0.5, 0.5, 0], ["Hf", "1f", 0, 0.5, 0.5], ["Ti", "1g", 0.5, 0, 0.5], ["P", "2m", 0.2536, 0, 0.7441], ["P", "2n", 0.2589, 0.5, 0.2602]], "relaxed_in": "r²SCAN", "starting_structure": "a calculated one from the Alexandria database"}, "values": {"mean_charges_e": {"Sc": 1.66, "Hf": 1.87, "Ti": 1.58, "P": -1.69}, "mean_basin_volumes_Å3": {"Sc": 10.4, "Hf": 12.9, "Ti": 10.1, "P": 24.3}}, "ground_state": {"method": "r²SCAN", "program": "our DFT code", "energy_above_hull_meV_per_atom": 44, "magnetic_order": "none"}, "run_times": {"this_property": ["Our DFT code, r²SCAN single point with Bader charges (8 atoms, 616 k-points): 10 s on 16 vCPUs (AMD EPYC)."]}}